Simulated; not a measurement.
{"formula": "Na2CeYF8", "space_group": "I-4m2", "property": "refractive index and optical absorption", "method": {"name": "r²SCAN+U by independent particles, moved to HSE06's gap, without excitons, local fields, phonons or spin–orbit coupling", "program": "dft", "known_error": "We have no test on magnets, and in our tests on 54 other crystals with direct gaps over 1.2 eV, it missed the refractive index measured below the gap by 3% on average."}, "notes": ["Spin–orbit coupling, which is left out, splits a partly filled f shell, and may change the gap and this spectrum markedly.", "The onsets share the error of HSE06's gap. We have no test on such magnets, and in our tests on 44 magnetic insulators of 3d metals HSE06 missed the measured gap by 0.7 eV on average.", "The remaining notes are on the crystal's structure and ground state.", "In our tests on UO₂, CeO₂ and CeF₃, the gap in r²SCAN+U was about 1 to 3 eV too narrow (against the measured gaps in Chen and Kaltsoyannis, J. Phys. Chem. C 126, 11426, 2022; Lukens et al., Chemical Science, 2023; and Itoh et al., Journal of Luminescence, 2009).", "r²SCAN+U can choose the wrong magnetic order, or give one to a crystal that really has none."], "caution": "Some of these results are doubtful; see the notes after them.", "structure": {"cell": {"a": 5.507, "c": 10.979}, "sites": [["Na", "2a", 0, 0, 0], ["Na", "2c", 0, 0.5, 0.25], ["Ce", "2b", 0, 0, 0.5], ["Y", "2d", 0, 0.5, 0.75], ["F", "16j", 0.2363, 0.2588, 0.6287]], "relaxed_in": "r²SCAN+U (U = 1 eV on Ce)", "starting_structure": "a calculated one from the Alexandria database"}, "values": {"refractive_index_at_long_wavelengths": 1.45, "electronic_permittivity": 2.1, "refractive_index_at_589_nm": 1.45, "refractive_index_at_589_nm_by_polarisation": {"across c": 1.45, "along c": 1.46}, "birefringence_at_long_wavelengths": 0.01, "birefringence_at_589_nm": 0.011, "abbe_number": 110, "onset_of_direct_absorption_at_1_per_μm_eV": 6.43, "onset_above_band_gap_eV": 1.7, "onset_of_direct_absorption_at_10_per_μm_eV": 10.35, "direct_absorption_at_589_nm_per_μm": 0, "efficiency_of_an_ideal_solar_cell_0.5_μm_thick_by_direct_absorption_percent": 0.0}, "ground_state": {"method": "r²SCAN+U", "program": "dft", "energy_above_hull_meV_per_atom": 27, "magnetic_order": "ferromagnetic", "kind_of_order_is_decided_in_this_method": false}, "notes_on_the_results": {"notes": ["Every transition is moved up by 2.75 eV, which makes the least direct gap 4.75 eV, as in HSE06. The band gap in HSE06 is 4.73 eV, and without phonons nothing is absorbed between the two. The spectrum's run in the DFT code moved the transitions up by 2.19 eV, and our own script moved them from there to HSE06's direct gap, keeping their dipoles and finding the change in ε₁ by the Kramers–Kronig relation.", "The transition across r²SCAN+U's least direct gap, at Γ, is forbidden or nearly so: its Kane energy 2|p|²/m is under 0.01 eV. No transition at that point up to 3.0 eV higher has a mean Kane energy of 1 eV.", "Direct absorption that is under 1 per μm, but can still matter in a thick piece, begins at the least direct gap of 4.75 eV.", "Some polarisation reaches 1 per μm at 6.34 eV, and each has done so by 8.91 eV. But they don't all reach it at once until 9.29 eV. By axis, it is first reached at 8.91 eV across c and 6.34 eV along c.", "The mean indices, the absorption, its onsets and the efficiency are from n and k averaged over the three principal polarisations, whose permittivities are the eigenvalues of the complex tensor. The electronic permittivity is the mean of those eigenvalues in the static limit, and so needn't be the mean index squared.", "The shift exceeds the gap that it corrects, so the strength of the absorption near the edge is uncertain. Where that absorption is strong, the index is uncertain too, even at long wavelengths. In a magnet one shift for all transitions is crude, and those within an ion's own shell, which colour many such crystals, are missing. r²SCAN+U misplaces the f levels of Ce, so the transitions from or to them are unreliable.", "The remaining notes are on the crystal's structure and ground state.", "The magnetic order is undecided, since the lowest states are too close to rank with confidence."]}, "run_times": {"this_property": ["HSE06 single point with band energies, 2 runs (12 atoms, 75 k-points, bands at 4 k-points, spin-polarised): 2.9 to 3.3 min each on 16 vCPUs (Intel Xeon).", "PBEsol+U single point (12 atoms, 16 k-points, spin-polarised): 9 s on 4 vCPUs (Intel Xeon).", "PBEsol+U single point (12 atoms, 16 k-points, spin-polarised): 5 s on 16 vCPUs (Intel Xeon).", "PBEsol+U search for the lowest filling of the orbitals (12 atoms, 16 k-points, spin-polarised, light settings): 32 s on 4 vCPUs (Intel Xeon).", "r²SCAN+U single point with independent-particle optics, 2 runs (12 atoms, 256 k-points, spin-polarised): 2.5 min (1 k-point for the optics, 35 empty bands) and 18 min (54 empty bands, k·p interpolation between the k-points) on 4 vCPUs (Intel Xeon).", "Together these used 3.0 vCPU-hours.", "Of these, the runs added for a hybrid functional (methods run: HSE06, PBEsol+U) used 1.7 vCPU-hours.", "Of these, the runs added for an absorption spectrum (methods run: r²SCAN+U) used 80 vCPU-minutes.", "A calculation may also rest on runs that weren't added for it."]}}